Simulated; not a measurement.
{"series": "Substitutes for Se, and its vacancy, at the 30° Shockley partial (Se core) in ZnSe", "what_changes": "the defect", "about": "These values are gathered from the members' own records, and the series may have further members that aren't given here. A pair of members is compared in the methods that have both. The methods disagree on it if two put it in opposite orders, each by more than any stated margin, and it's otherwise too close to tell if one is within that margin. Signs are counted likewise. A percentage is null where the mean size is within the margin. Agreement between methods doesn't show that they're right.", "quantities": [{"quantity": "the binding energy at the best place found, with the Fermi level at mid-gap unless a note says otherwise, in eV (positive for attraction)", "methods_and_checks": ["Plane-wave PAW DFT, on periodic arrays of dislocations 1 to 4 nm apart. r²SCAN relaxed the structures, and the other methods are single points. This kind of calculation missed its small check against measurements. In Si, r²SCAN binds neutral O 44% and neutral B 90% more strongly than measured, and neutral Au 53% more weakly, though measurements average over sites. A weaker check of sites, mostly against images of nitride alloys, passed with 9 of 10: in eight cases in GaN, AlN and diamond (four from one experiment) r²SCAN puts the solute on the observed side of the core, as its size alone would, and in GaN it picks the dislocation that gathers more Al, but not the one that gathers more Mg. Binding energies in other hosts, and the charge levels, are unchecked."], "members": [{"member": "vacancy", "note": "Its charge is +2 at the core and +2 in the perfect crystal. Its record lists doubts.", "r²SCAN": 2.21, "HSE06": 2.31, "dielectric-dependent r²SCAN hybrid": 2.3}, {"member": "N", "note": "Its charge is +1 at the core and −1 in the perfect crystal. Its record lists doubts.", "dielectric-dependent r²SCAN hybrid": 0.01}, {"member": "F", "note": "Its charge is +1 at the core and +1 in the perfect crystal. Its record lists doubts.", "r²SCAN": 1.68, "HSE06": 1.72, "dielectric-dependent r²SCAN hybrid": 1.75}, {"member": "P", "note": "Its charge is +1 at the core and −1 in the perfect crystal. Its record lists doubts."}, {"member": "S", "r²SCAN": 0.07, "HSE06": 0.06, "dielectric-dependent r²SCAN hybrid": 0.08}, {"member": "Cl", "note": "Its charge is +1 at the core and +1 in the perfect crystal. Its record lists doubts.", "r²SCAN": 1.32, "HSE06": 1.36, "dielectric-dependent r²SCAN hybrid": 1.39}, {"member": "As", "note": "Its charge is +1 at the core and −1 in the perfect crystal. Its record lists doubts.", "r²SCAN": 0.8}, {"member": "Sb", "note": "Its charge is +1 at the core and −1 in the perfect crystal. Its record lists doubts.", "r²SCAN": 1.34, "HSE06": 1.69, "dielectric-dependent r²SCAN hybrid": 1.5}, {"member": "Te", "note": "Its charge is +2 at the core and 0 in the perfect crystal. Its record lists doubts.", "r²SCAN": -0.06, "dielectric-dependent r²SCAN hybrid": 0.03}]}]}